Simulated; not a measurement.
{"formula": "CaBiO(PO4)", "space_group": "P-1", "property": "surface energy and band edges", "of": {"face": "(1 0 0)", "termination": "BiO2, with O at 0.70 Å beneath it as cut"}, "method": {"name": "r²SCAN on a slab, with HSE06 for the band edges that are marked so", "program": "dft", "known_error": "In our tests on ten faces, ionisation energies were on average 0.4 eV off in HSE06 and 0.8 in r²SCAN, and up to 1.1 and 1.7 too low (MgO), and seven faces' affinities 0.3 and 0.4 eV off on average, and up to 0.9 and 1.2; the surface energy is untested."}, "notes": ["The cut breaks 9.0 Ca–O (2.40 to 2.84 Å) and 4.5 Bi–O (2.22 Å) bonds per nm², for the two new faces together.", "The slab is bare and stoichiometric. A learned potential (PET-OMat) chose its cut and starting positions, from which r²SCAN relaxed it, with its middle held. A reconstruction may have been missed.", "The remaining notes are on the crystal's structure and ground state.", "With spin–orbit coupling a gap in r²SCAN is usually too narrow, so it needn't be nearer the real one than the gap without."], "values": {"surface_energy_J_per_m2": 0.57, "ionisation_energy_eV": 6.03, "electron_affinity_eV": 1.91, "ionisation_energy_hse06_eV": 6.47, "electron_affinity_hse06_eV": 1.68, "gap_at_face_eV": 4.12, "tensile_surface_stress_averaged_over_directions_N_per_m": 0.3, "outer_atoms_move_out_from_slab_middle_A": {"O": -0.06, "Bi": -0.14}}, "structure": {"cell": {"a": 5.569, "b": 6.676, "c": 6.923, "alpha": 106.25, "beta": 108.14, "gamma": 101.09}, "sites": [["Ca", "2i", 0.1677, 0.1047, 0.3208], ["Bi", "2i", 0.3918, 0.7286, 0.9488], ["P", "2i", 0.2009, 0.6671, 0.3808], ["O", "2i", 0.0202, 0.2307, 0.6075], ["O", "2i", 0.0869, 0.4234, 0.2302], ["O", "2i", 0.2484, 0.9991, 0.9628], ["O", "2i", 0.3775, 0.8036, 0.2984], ["O", "2i", 0.39, 0.6886, 0.6078]], "relaxed_in": "r²SCAN", "starting_structure": "a guess, made by putting other elements into another crystal's structure, and relaxing or resizing it with learned potentials", "slab": {"atoms": 64, "thickness_A": 20.2, "surface_cell": {"a": 6.68, "b": 6.92, "gamma": 106.2}}}, "ground_state": {"method": "r²SCAN", "program": "dft", "energy_above_hull_meV_per_atom": 0, "magnetic_order": "none"}, "notes_on_the_results": {"notes": ["The values leave out spin–orbit coupling, which takes the crystal's gap from 4.12 to 3.78 eV, and can move both band edges.", "The remaining notes are on the crystal's structure and ground state.", "Without spin–orbit coupling, a wide gap in r²SCAN of an oxide of Bi is typically within about 10% of the measured edge of absorption."]}, "run_times": {"this_property": ["The learned potential PET-OMat, first guess at the structure, which DFT may not use (16 atoms): 13 s on 4 vCPUs (AMD EPYC).", "The learned potential PET-OMat, screening and relaxations of candidate slabs, 3 runs (at most 128 atoms): from 98 s (1 face) to 10 min (16 faces) on 16 vCPUs (AMD EPYC), summing to 15 min.", "r²SCAN relaxation in a fixed cell, 6 runs (9 k-points, cell with vacuum): from 18 s (32 atoms, 7 steps) to 32 s (48 atoms, 7 steps) on 16 vCPUs (AMD EPYC), summing to 2.6 min.", "r²SCAN single point, 6 runs (cell with vacuum): from 13 s (32 atoms, 12 k-points) to 18 s (48 atoms, 12 k-points) on 16 vCPUs (AMD EPYC), summing to 94 s.", "r²SCAN single point, 6 runs: from 11 s (16 atoms, 45 k-points) to 27 s (48 atoms, 4 k-points, cell with vacuum) on 4 vCPUs (AMD EPYC), summing to 1.8 min.", "r²SCAN single point with band energies, 3 runs (cell with vacuum): from 43 s (64 atoms, 9 k-points, bands at 20 k-points) to 45 s (48 atoms, 12 k-points, bands at 29 k-points) on 16 vCPUs (AMD EPYC), summing to 2.2 min.", "r²SCAN single point with band energies (16 atoms, 36 k-points, bands at 1 k-point): 9 s on 4 vCPUs (AMD EPYC).", "HSE06 single point with band energies (16 atoms, 36 k-points, bands at 4 k-points): 15 s on 16 vCPUs (AMD EPYC).", "HSE06 single point, 3 runs (cell with vacuum): from 37 s (32 atoms, 6 k-points) to 42 s (48 atoms, 4 k-points) on 16 vCPUs (AMD EPYC), summing to 2.0 min.", "Together these used 6.4 vCPU-hours.", "These runs were for 3 cuts of its faces together."]}}